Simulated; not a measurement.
{"formula": "BaMgAg2", "space_group": "Pmmn", "property": "orbital make-up of the electronic states", "method": {"name": "r²SCAN, with Löwdin's projections of the states", "program": "our DFT code", "known_error": "In our tests on 61 crystals, our DFT code and VASP agreed within 0.05 eV on a centre and 1 point on a share nine times in ten, but another choice of orbitals often changes a share by 10 to 60% of itself, and typically moves a centre by 0.1 eV, or by 0.3 for an early metal's d and 0.7 for a metal's p."}, "notes": ["Our DFT code projects the states on free atoms' orbitals, made orthogonal by Löwdin's method, and our own script averages over energy, so counts and shares are approximate.", "A shell's centre is the mean energy of the middle 80% of its filled states, over all its element's atoms, and its marks are the means around their 10% and 90% points. Its count includes its share of the bonds, so a formally empty shell has one too.", "Energies are from the Fermi level, and states are counted down to −12 eV, or −17 for Ba 5p. A shell may have gaps between its marks, so its centre is a mean and needn't be a level. Weight in a distant band can pull a mark far out, and the centre too.", "Densities of states are of both spins, and are converged to about 5%, except beside narrow peaks and in dips. Those at the Fermi level are averaged over about 0.1 eV, so beside a steep edge they take in its tail.", "The empty d shell of Ba is projected on for the shares, and not for the counts.", "The d shell of Ba is wide enough to take in part of the neighbours' states, so its weight at the Fermi level can be too high.", "These states are calculated without spin–orbit coupling, which would split Ba 5p."], "caution": "Some of these results are doubtful; see the notes after them.", "structure": {"origin_choice": 2, "cell": {"a": 4.849, "b": 7.57, "c": 6.271}, "sites": [["Ba", "2a", 0.25, 0.25, 0.1389], ["Mg", "2b", 0.25, 0.75, 0.3663], ["Ag", "4e", 0.25, 0.0568, 0.6222]], "relaxed_in": "r²SCAN", "starting_structure": "a calculated one from the Alexandria database"}, "values": {"filled_shells": {"Ba 5p": {"electrons_per_atom": 6.0, "centre_eV": -14.29, "lower_mark_eV": -14.4, "upper_mark_eV": -14.2}, "Ag 4d": {"electrons_per_atom": 9.9, "centre_eV": -5.13, "lower_mark_eV": -5.8, "upper_mark_eV": -4.5}}, "states_at_the_fermi_level_per_eV_per_atom": 0.54, "mean_states_per_eV_per_atom_in_ranges_from_the_fermi_level": {"−1.5 to 0 eV": 0.38, "−0.3 to 0 eV": 0.46, "0 to 0.3 eV": 0.61, "0 to 1.5 eV": 0.72}, "shares_at_the_fermi_level_percent": {"Ba 5d": 39, "Ag 4d": 3, "the rest": 58}, "states_at_the_fermi_level_per_eV_per_atom_of_its_element": {"Ba 5d": 0.85, "Ag 4d": 0.034}}, "ground_state": {"method": "r²SCAN", "program": "our DFT code", "energy_above_hull_meV_per_atom": 26, "magnetic_order": "none"}, "notes_on_the_results": {"notes": ["Within 1.5 eV of the Fermi level the density of states, per eV and atom and averaged over about 0.1 eV, is highest (0.85) at +0.85 eV. Within 1.5 eV of the Fermi level it is lowest (0.31) at −0.75 eV.", "The rest of the states lies in shells that aren't named, such as most elements' outer s, or in no orbital, as between the atoms. At the Fermi level it is so large that the named shells are a poor description. Most metals' empty p shells aren't projected on, so their neighbours' counts and shares take in part of that weight.", "The remaining notes are on the crystal's structure and ground state.", "Another structure of this formula, one from Alexandria in space group R-3m, lies 21 meV per atom below the crystal."]}, "run_times": {"this_property": ["Our DFT code, r²SCAN single point with density of states, 2 runs (8 atoms, 240 k-points, 1,386-point k-mesh for the density of states): 23 to 24 s each on 16 vCPUs (AMD EPYC).", "Of these, the runs added for the analysis of the shells (methods run: r²SCAN) used 6.1 vCPU-minutes.", "Of these, the runs added for the analysis of the Fermi level (methods run: r²SCAN) used 6.4 vCPU-minutes.", "A calculation may also rest on runs that weren't added for it."]}}